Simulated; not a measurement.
{"material": "amorphous Si₇₀Al₃₀ oxide", "nominal_atomic_percent": {"Al": 10.53, "O": 64.91, "Si": 24.56}, "how_its_cells_were_made": "The learned potential PET-MAD-S 1.6 cooled 6 melts of about 98 atoms (starting temperature 4300 to 4500 K) at 95 to 99 K/ps, with its pressure corrected to DFT's, to 45% of their starting temperature, and then to 300 K in a few ps. VASP, in r²SCAN+rVV10 without spin, then relaxed each glass's atoms and volume at 0 K. Springs kept the hot anions from pairing. So fast a quench leaves more disorder than a real glass has, and the composition may really crystallise or unmix.", "cell": "Number 1 of 6. One cell's values scatter about the glass's.", "atoms_in_the_cell": {"Al": 10, "O": 63, "Si": 24}, "structure": {"method": "A learned potential's quench, last relaxed in r²SCAN+rVV10 by our DFT code.", "cubic_cell_side_angstrom": 10.905, "positions_angstrom": {"Al": [[3.91, 0.59, 6.46], [8.53, 1.25, 0.62], [3.51, 4.16, 10.24], [6.76, 4.41, 3.36], [7.05, 3.32, 10.01], [4.89, 9.03, 8.19], [4.68, 1.76, 9.82], [9.81, 8.5, 3.08], [6.09, 3.5, 6.42], [0.17, 1.75, 2.05]], "O": [[7.86, 0.04, 7.4], [3.21, 9.42, 0.96], [5.67, 3.05, 3.2], [4.63, 0.63, 0.21], [7.86, 8.39, 9.99], [7.07, 4.29, 5.12], [0.54, 5.82, 7.7], [5.72, 5.7, 2.8], [8.51, 3.71, 9.14], [3.54, 9.85, 7.23], [4.87, 1.09, 7.96], [7.21, 6.86, 5.43], [1.46, 3.37, 4.97], [9.2, 5.27, 0.48], [3.14, 6.64, 2.51], [2.35, 1.02, 5.85], [4.15, 8.44, 9.58], [3.22, 2.06, 3.6], [10.32, 7.4, 10.42], [5.23, 3.55, 10.1], [10.39, 3.27, 1.68], [6.64, 1.64, 9.51], [0.63, 6.04, 1.5], [4.59, 6.99, 4.76], [9.5, 1.48, 10.14], [10.64, 7.42, 5.72], [8.35, 4.46, 2.82], [9.33, 0.99, 2.26], [0.55, 8.24, 3.36], [2.95, 2.46, 9.84], [0.75, 1.24, 3.59], [5.77, 9.17, 0.64], [0.92, 9.56, 7.38], [7.72, 10.7, 0.34], [2.56, 7.46, 7.67], [8.92, 1.23, 5.08], [9.14, 9.81, 3.86], [3.63, 4.63, 4.08], [4.74, 10.52, 2.72], [1.44, 6.0, 4.47], [7.84, 2.96, 0.73], [6.22, 9.0, 4.34], [2.17, 8.48, 5.34], [9.36, 7.53, 8.01], [7.06, 0.44, 3.46], [6.48, 4.94, 7.35], [0.38, 3.11, 9.41], [1.62, 9.22, 9.86], [2.87, 4.62, 0.88], [5.12, 0.24, 5.29], [9.69, 2.04, 7.5], [6.16, 10.11, 9.01], [2.78, 5.09, 6.52], [10.05, 9.75, 9.28], [1.14, 1.44, 0.64], [7.04, 2.13, 6.95], [5.62, 8.23, 6.89], [9.09, 5.42, 6.54], [2.88, 5.19, 9.04], [4.62, 2.9, 5.71], [2.45, 7.07, 0.05], [9.25, 7.47, 1.88], [1.17, 0.7, 8.99]], "Si": [[9.39, 8.27, 9.43], [10.11, 6.55, 0.87], [5.75, 10.51, 3.97], [5.88, 7.81, 5.38], [10.16, 6.54, 7.02], [4.38, 3.02, 4.09], [6.55, 0.72, 8.16], [2.23, 4.76, 5.08], [8.52, 1.36, 6.64], [4.59, 10.23, 1.14], [2.89, 8.54, 10.55], [9.0, 4.0, 1.46], [4.33, 6.11, 3.44], [2.24, 6.05, 1.26], [1.88, 1.83, 4.54], [6.91, 9.59, 10.5], [1.0, 7.55, 4.7], [1.36, 1.93, 10.04], [2.18, 5.88, 7.82], [9.74, 2.65, 9.05], [8.65, 0.4, 3.68], [0.68, 10.09, 8.91], [2.27, 8.84, 6.9], [7.52, 5.49, 6.21]]}}, "density": {"method": "The volume that VASP's r²SCAN+rVV10 gave after the learned potential's quench.", "known_error": "It was 4% from the measured density (root mean square) in 45 oxide glasses and dense films.", "g_per_cm3": 2.5}, "thermal_conductivity": {"method": "Calculated by the harmonic theory of Allen and Feldman, in r²SCAN+rVV10 without spin, by our plane-wave PAW DFT code. That relaxed the cell's atoms again at its volume, to 0.003 eV/Å, and found its force constants by perturbation theory, at 500 eV and Γ. They were interpolated to 4×4×4 wavevectors, with the long-ranged forces of the Born charges. A mode's diffusivity sums its couplings to the others by the heat flux, and we gave that sum's delta function a Gaussian's standard deviation of 1.6 meV, which is four spacings of the lower half of the modes. The modes have Bose–Einstein statistics, and the structure is frozen at every temperature. Anharmonicity, the long free paths of sound waves, any electrons' heat and a film's interfaces are left out.", "known_error": "It usually reads low, and it failed its check on films. For about 55 bulk oxide glasses at room temperature, it gave a median 0.8 of the measured value, and 0.65 to 1.1 for eight in ten. About a quarter of those were measured as diffusivities, which we multiplied by our own heat capacities. For 19 oxide and nitride films the median was 0.8 too, but that range was 0.5 to 1.6, and it predicted the changes between one laboratory's films no better than assuming none. In–Zn and In–Ga–Zn oxides read 0.45 to 0.75, and no oxide of Hf or Zr could be checked. Other temperatures are nearly unchecked, and the cold values can be much lower still, as Si₃N₄'s was at 100 K.", "at_300_k_w_per_m_k": 0.946, "along_x_y_and_z_at_300_k_w_per_m_k": [0.996, 0.9, 0.941], "by_temperature_w_per_m_k": {"100 K": 0.436, "150 K": 0.629, "200 K": 0.767, "250 K": 0.869, "300 K": 0.946, "400 K": 1.05, "500 K": 1.12, "600 K": 1.16}}, "dielectric_response": {"method": "Perturbation theory in r²SCAN+rVV10 by our DFT code, on a shifted 2×2×2 mesh, with the ions' part from the harmonic modes at Γ. One soft mode can dominate that part in a cell.", "known_error": "These weren't themselves checked against measurements. In 356 oxide cells both constants were a median 2% above those of a method in VASP, whose static constant erred by about 25% against measured oxides. That one was 1.6 to 1.8 times too high for five of nine films with much La or Zr, and only 0.4 to 0.6 of the four highest measured constants, those of Nb₂O₅, SrTa₂O₆, LaLuO₃ and a bismuth borate.", "electronic_dielectric_constant": 2.34, "static_dielectric_constant": 4.89, "mean_born_charges_e": {"Al": 2.67, "O": -1.63, "Si": 3.17}}, "run_times": ["r²SCAN+rVV10 relaxation, perturbation theory with a field and Allen–Feldman sums in our DFT code (97 atoms): 413 s on 16 vCPUs (AMD EPYC)."]}